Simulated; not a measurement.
{"material": "amorphous SiO₂/largely crystalline HfO₂ with an oxide layer of 50% Ba and 50% In, at 3.6×10¹⁴ cations/cm²", "family": "thinner and thicker dipole layers between amorphous silica and largely crystalline hafnia", "design": {"dopant": "Ba", "codopant": "In", "share": 50, "cations": 4}, "added_cations_1e14_per_cm2": {"Ba": 1.81, "In": 1.81}, "method": "Learned potentials made this structure. NEP89 quenched the two films, and PET-MAD relaxed them, and then, with every mass set to 25 u, melted the middle of the stack at 5000 K, held it at 3200 K for 4.5 ps, cooled it to 1400 K in 9 ps and then to 100 K, and relaxed it. r²SCAN at 500 eV (PAW, Γ point, dipole correction) then relaxed it for up to 12 steps, towards 0.12 eV/Å. Atoms tagged 0 stayed where the potentials put them, and those tagged 2 moved as one body. The undoped stacks' and crystalline oxides' values were calculated beforehand in the DFT code, with the same PAW files. A threshold shift is the vacuum step of a blank, which is the same stack with a layer of HfO₂, less this stack's. The blank's layer has as many cations as this one. What HSE06 adds to the blank is taken from a blank with eight. No cell was tested for whether bonds still join the silica to the hafnia.", "check_against_measurements": "At this dose the method failed its check. With La, Al and Y, mean shifts from the blank were 0.165 V off, where predicting no shift gives 0.166, though the three came out in the measured order. From the stack with no layer, which wasn't the check's zero, they were 0.05 V off. The measured values were interpolated or scaled from other doses, and the other elements and quantities are unchecked at this one. No measured shift was compared for Ba. No measured shift was compared for In.", "limits": "There is no silicon channel, gate metal or fixed charge, and the layer was put at the interface by hand. The potentials have no explicit long-range electrostatics. PET-MAD's energies favour large dipoles more than r²SCAN's do, so it probably exaggerates differences between layers. The slab's free faces can set its gap. The melt's height is fixed by an assumed volume for each oxide, which the added thickness mostly repeats.", "note": "This is one small glass. Its step scatters from glass to glass by 0.6 to 1.2 V, depending on the layer, so only the mean of many is a prediction. A state's shares are as the DFT code divides it among the atoms, and another division would give other shares.", "zero_of_the_shifts": "The blank only adds HfO₂ to HfO₂, which should shift nothing, yet its vacuum step lies 0.21 ± 0.05 V from that of the stack with no layer, for an unknown cause. So the zero of these shifts is unsure by about that much, and those from the blank were mostly more negative than the measured ones.", "threshold_shift_of_all_cells_V": {"mean": -0.468, "standard_error": 0.082, "cells": 128, "mean_from_the_stack_with_no_layer": -0.255}, "r2SCAN": {"vacuum_step_hafnia_less_silica_eV": -0.019, "slab_gap_eV": 3.287, "highest_filled_state_shares": {"O": 0.95, "Si": 0.0, "Hf": 0.04, "In": 0.0, "Ba": 0.0}, "lowest_empty_state_shares": {"O": 0.55, "Si": 0.08, "Hf": 0.07, "In": 0.26, "Ba": 0.04}, "threshold_shift_V": -1.513, "largest_force_left_eV_per_angstrom": 0.067, "dopants": {"Ba": {"effective_coordination_number": 4.74, "oxygen_bond_angstrom": 2.605, "share_of_its_oxygens_on_Si": 0.4, "share_of_its_oxygens_on_Hf": 0.8}, "In": {"effective_coordination_number": 4.03, "oxygen_bond_angstrom": 2.076, "share_of_its_oxygens_on_Si": 0.29, "share_of_its_oxygens_on_Hf": 0.57}}, "Si_O_Si_bridges": 43, "oxygens_on_one_Si": 9, "O_O_bonds": 0}, "structure_from_the_learned_potentials": {"cell_angstrom": [10.5, 10.5, 28.0], "elements": "O O O O O O Si O Si Si Si O O O O O Si Si Si O O O O O O Si Si Si O O O Si O O O O Si O O O O Si O O O O Si Si O O Si Si O O Si O O O O O Si Si Si Si O O O Si O O O Si O O Hf O O Hf Hf Hf O O O Hf O O O O Hf O O O Hf O O Hf O O O O Hf O Hf O O Hf O O O O O O Hf Hf Hf O Hf Hf O O O Hf Hf O Hf O O O Hf O Hf O O O O O O O O Hf Hf O O Hf O In Ba O In O Ba O O", "tags": "010001100100101110101101100111011110100001101111011100001100000110101010222211121121122122122121222111221222211122111111122211121211212121222211111111111", "positions_angstrom": [[2.609, 7.785, 8.282], [6.364, 5.823, 11.564], [5.663, 5.964, 8.499], [4.306, 8.141, 6.334], [8.296, 1.01, 6.171], [7.102, 8.236, 11.751], [7.819, 3.374, 13.04], [8.242, 5.737, 7.494], [5.286, 4.387, 8.433], [10.162, 4.914, 11.75], [10.488, 8.053, 6.448], [6.395, 3.799, 7.424], [2.838, 4.626, 14.466], [2.153, 3.563, 5.714], [5.287, 3.89, 9.951], [1.281, 9.815, 9.344], [2.72, 5.208, 12.95], [8.825, 5.439, 6.008], [1.324, 8.215, 9.125], [3.838, 4.085, 7.771], [4.021, 1.364, 9.576], [2.884, 6.811, 12.86], [0.274, 1.742, 6.004], [6.549, 3.365, 12.02], [5.499, 9.438, 13.274], [6.728, 1.001, 6.501], [0.624, 3.317, 6.248], [2.798, 2.02, 10.438], [7.889, 6.907, 9.689], [9.754, 0.241, 10.895], [6.477, 1.127, 8.129], [5.368, 0.447, 9.22], [1.148, 4.978, 12.429], [5.925, 10.369, 10.667], [4.022, 4.598, 12.129], [6.797, 8.0, 7.518], [0.983, 3.506, 9.36], [1.538, 8.068, 5.93], [9.853, 0.628, 8.198], [2.889, 5.972, 6.259], [6.051, 10.086, 6.077], [2.709, 8.078, 11.836], [1.125, 1.803, 9.698], [4.785, 4.361, 5.354], [2.712, 1.653, 11.966], [2.493, 3.595, 9.989], [3.711, 3.648, 15.497], [0.106, 0.4, 9.607], [9.567, 6.902, 5.71], [10.435, 4.391, 10.211], [5.643, 9.1, 11.703], [7.642, 6.768, 11.257], [9.976, 4.324, 5.678], [4.895, 9.647, 8.399], [7.15, 6.618, 8.311], [6.222, 2.207, 5.517], [2.082, 9.296, 12.646], [1.652, 7.608, 10.62], [7.487, 4.775, 5.245], [0.604, 3.731, 7.802], [3.409, 4.463, 6.237], [5.507, 8.925, 7.08], [6.265, 3.812, 5.803], [5.499, 4.444, 11.461], [4.245, 8.375, 11.248], [0.049, 7.833, 8.1], [9.265, 3.765, 12.441], [2.859, 7.511, 6.699], [9.123, 6.239, 11.822], [9.984, 9.557, 6.099], [7.825, 1.85, 13.581], [9.77, 0.587, 6.592], [8.866, 3.618, 20.741], [1.873, 8.869, 20.748], [7.116, 10.283, 21.226], [3.616, 1.223, 22.755], [0.142, 4.728, 19.143], [5.185, 9.471, 15.253], [3.612, 0.883, 17.395], [5.368, 2.37, 22.329], [5.472, 2.102, 17.068], [0.175, 2.412, 18.059], [3.621, 8.914, 22.706], [1.784, 8.878, 18.652], [3.719, 4.859, 19.007], [1.869, 6.147, 20.938], [7.119, 6.474, 22.75], [6.998, 4.722, 18.864], [7.118, 5.033, 21.225], [1.868, 3.619, 20.744], [3.562, 10.071, 19.098], [5.371, 3.616, 20.742], [3.617, 10.282, 21.23], [5.31, 10.078, 17.308], [8.868, 8.867, 20.744], [5.385, 3.483, 18.654], [0.119, 6.473, 22.753], [5.366, 0.896, 20.941], [7.118, 1.224, 22.751], [0.438, 0.754, 14.635], [1.858, 3.521, 18.539], [1.818, 7.508, 17.064], [8.867, 2.37, 22.326], [3.619, 3.665, 22.7], [3.703, 7.517, 18.85], [1.87, 7.618, 22.33], [1.868, 0.897, 20.94], [0.117, 1.225, 22.753], [3.62, 6.472, 22.751], [3.654, 0.148, 15.237], [3.518, 2.293, 18.838], [8.858, 10.287, 17.2], [0.118, 10.284, 21.229], [3.618, 5.033, 21.224], [0.143, 6.208, 17.555], [1.834, 5.007, 17.177], [7.115, 0.773, 17.622], [6.637, 2.357, 15.199], [6.718, 0.294, 15.417], [4.832, 7.682, 16.29], [8.09, 2.414, 16.68], [5.369, 7.619, 22.326], [1.868, 2.37, 22.328], [0.117, 8.915, 22.704], [5.409, 8.595, 18.709], [1.864, 10.405, 17.235], [7.121, 9.976, 19.166], [8.868, 0.894, 20.938], [3.456, 6.307, 17.318], [5.366, 8.867, 20.742], [8.937, 8.685, 18.55], [9.308, 7.566, 16.862], [5.369, 6.145, 20.936], [4.774, 2.828, 14.602], [7.115, 8.916, 22.701], [7.363, 4.173, 14.379], [7.118, 3.667, 22.702], [9.194, 4.855, 17.074], [0.115, 3.666, 22.7], [0.118, 5.034, 21.226], [8.869, 7.619, 22.329], [8.869, 6.146, 20.939], [0.119, 7.484, 19.069], [8.812, 3.509, 18.469], [7.14, 2.216, 19.023], [0.088, 0.85, 16.684], [7.214, 6.105, 16.295], [0.108, 9.979, 19.127], [2.251, 0.541, 13.702], [2.758, 2.634, 16.384], [9.043, 10.178, 13.177], [7.065, 7.612, 18.403], [4.587, 4.646, 16.53]]}, "structure_after_r2SCAN": {"cell_angstrom": [10.5, 10.5, 28.0], "elements": "O O O O O O Si O Si Si Si O O O O O Si Si Si O O O O O O Si Si Si O O O Si O O O O Si O O O O Si O O O O Si Si O O Si Si O O Si O O O O O Si Si Si Si O O O Si O O O Si O O Hf O O Hf Hf Hf O O O Hf O O O O Hf O O O Hf O O Hf O O O O Hf O Hf O O Hf O O O O O O Hf Hf Hf O Hf Hf O O O Hf Hf O Hf O O O Hf O Hf O O O O O O O O Hf Hf O O Hf O In Ba O In O Ba O O", "tags": "010001100100101110101101100111011110100001101111011100001100000110101010222211121121122122122121222111221222211122111111122211121211212121222211111111111", "positions_angstrom": [[2.609, 7.785, 8.282], [6.382, 5.843, 11.525], [5.663, 5.964, 8.499], [4.306, 8.141, 6.334], [8.296, 1.01, 6.171], [7.11, 8.255, 11.692], [7.886, 3.378, 12.937], [8.242, 5.737, 7.494], [5.286, 4.387, 8.433], [10.195, 4.97, 11.7], [10.488, 8.053, 6.448], [6.395, 3.799, 7.424], [2.837, 4.704, 14.369], [2.153, 3.563, 5.714], [5.291, 3.873, 9.931], [1.302, 9.838, 9.298], [2.752, 5.276, 12.863], [8.825, 5.439, 6.008], [1.322, 8.235, 9.113], [3.838, 4.085, 7.771], [4.011, 1.378, 9.52], [2.936, 6.875, 12.789], [0.274, 1.742, 6.004], [6.629, 3.376, 11.9], [5.475, 9.432, 13.169], [6.728, 1.001, 6.501], [0.624, 3.317, 6.248], [2.809, 2.054, 10.397], [7.916, 6.914, 9.665], [9.786, 0.227, 10.895], [6.477, 1.127, 8.129], [5.361, 0.46, 9.202], [1.183, 5.062, 12.343], [5.942, 10.396, 10.627], [4.054, 4.644, 12.064], [6.797, 8.0, 7.518], [0.982, 3.523, 9.354], [1.538, 8.068, 5.93], [9.853, 0.628, 8.198], [2.889, 5.972, 6.259], [6.051, 10.086, 6.077], [2.743, 8.122, 11.755], [1.123, 1.824, 9.688], [4.785, 4.361, 5.354], [2.74, 1.714, 11.922], [2.495, 3.627, 9.954], [3.716, 3.686, 15.345], [0.12, 0.409, 9.603], [9.567, 6.902, 5.71], [10.444, 4.453, 10.156], [5.644, 9.103, 11.616], [7.659, 6.787, 11.231], [9.976, 4.324, 5.678], [4.895, 9.647, 8.399], [7.15, 6.618, 8.311], [6.222, 2.207, 5.517], [2.151, 9.37, 12.523], [1.633, 7.621, 10.595], [7.487, 4.775, 5.245], [0.604, 3.731, 7.802], [3.409, 4.463, 6.237], [5.507, 8.925, 7.08], [6.265, 3.812, 5.803], [5.533, 4.451, 11.43], [4.266, 8.375, 11.112], [0.049, 7.833, 8.1], [9.336, 3.789, 12.371], [2.859, 7.511, 6.699], [9.138, 6.278, 11.801], [9.984, 9.557, 6.099], [7.881, 1.86, 13.461], [9.77, 0.587, 6.592], [8.815, 3.694, 20.539], [1.822, 8.945, 20.546], [7.065, 10.359, 21.024], [3.565, 1.299, 22.553], [0.088, 4.808, 18.939], [5.159, 9.501, 15.135], [3.582, 0.936, 17.229], [5.317, 2.446, 22.127], [5.44, 2.15, 16.878], [0.135, 2.488, 17.886], [3.571, 8.99, 22.504], [1.741, 8.935, 18.456], [3.659, 4.92, 18.819], [1.818, 6.223, 20.736], [7.068, 6.55, 22.548], [6.95, 4.785, 18.626], [7.067, 5.108, 21.023], [1.818, 3.695, 20.542], [3.52, 10.124, 18.901], [5.32, 3.692, 20.54], [3.566, 10.358, 21.028], [5.28, 10.133, 17.145], [8.817, 8.943, 20.542], [5.341, 3.549, 18.461], [0.068, 6.549, 22.551], [5.316, 0.971, 20.739], [7.067, 1.3, 22.549], [0.403, 0.76, 14.52], [1.813, 3.595, 18.37], [1.789, 7.566, 16.871], [8.816, 2.446, 22.124], [3.568, 3.741, 22.498], [3.654, 7.568, 18.672], [1.819, 7.694, 22.128], [1.818, 0.973, 20.738], [0.066, 1.301, 22.551], [3.569, 6.548, 22.549], [3.655, 0.196, 15.092], [3.474, 2.359, 18.646], [8.788, 10.331, 16.995], [0.067, 10.36, 21.027], [3.568, 5.108, 21.023], [0.104, 6.275, 17.349], [1.793, 5.06, 16.99], [7.067, 0.83, 17.466], [6.62, 2.384, 15.045], [6.687, 0.334, 15.242], [4.809, 7.715, 16.148], [8.065, 2.464, 16.517], [5.318, 7.695, 22.124], [1.817, 2.446, 22.126], [0.066, 8.991, 22.502], [5.368, 8.633, 18.53], [1.834, 10.462, 17.039], [7.082, 10.018, 18.974], [8.817, 0.97, 20.736], [3.413, 6.356, 17.147], [5.316, 8.943, 20.54], [8.884, 8.736, 18.352], [9.276, 7.643, 16.642], [5.318, 6.22, 20.734], [4.77, 2.901, 14.411], [7.065, 8.992, 22.499], [7.381, 4.191, 14.24], [7.067, 3.743, 22.501], [9.165, 4.919, 16.862], [0.064, 3.742, 22.498], [0.067, 5.11, 21.024], [8.818, 7.695, 22.128], [8.818, 6.222, 20.737], [0.067, 7.555, 18.862], [8.771, 3.589, 18.269], [7.086, 2.276, 18.849], [0.033, 0.89, 16.574], [7.173, 6.162, 16.093], [0.061, 10.063, 18.894], [2.224, 0.593, 13.628], [2.739, 2.669, 16.181], [9.01, 10.157, 13.204], [7.031, 7.664, 18.206], [4.576, 4.676, 16.39]]}, "run_times": ["melt and quench of 2 cells with the learned potential PET-MAD, 64 runs (153 atoms): 2,117 to 4,718 s each on 4 vCPUs (AMD EPYC, Intel Xeon).", "r²SCAN relaxation, 128 runs (153 atoms): 93 to 873 s each on 16 vCPUs (AMD EPYC, Intel Xeon).", "HSE06 single point, 4 runs (153 atoms): 339 to 853 s each on 16 vCPUs (AMD EPYC, Intel Xeon)."]}